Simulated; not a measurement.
{"reaction": "SnH3(NiPr2) → SnH4 + iPrN=CMe2", "what": "β-Hydride elimination from NiPr2 in (diisopropylamido)trihydridotin, in the gas", "ligands": {"NiPr2": "diisopropylamido"}, "about": "Each species is calculated as one uncharged molecule in vacuum, in its lowest form found, whatever its form in a real solid, liquid or vapour. Molecules are chosen to fill series, and some have never been made.", "series": ["β-Hydride elimination from NiPr2 in MH3(NiPr2), in the gas", "β-Hydride elimination from X in SnH3X, in the gas", "β-Hydride elimination from NiPr2 in Sn(NiPr2)Z3, in the gas"], "method": {"program": "The DFT code, in Gaussian basis sets, with all electrons and scalar relativity (X2C).", "structures": "Shapes, conformers and spins were searched with the learned potential OrbMol-v2. The lowest few of each spin were then relaxed in PBE0-D3(BJ), which also gave the harmonic vibrations. That used x2c-TZVPPall on C and H, and the energies' basis on other atoms.", "energies": "Single points on those structures, each with a search for lower electronic states, in x2c-TZVPPall (quadruple zeta from K on) with added diffuse functions, and with no counterpoise correction. Open shells are unrestricted, and so is a singlet where that lowers it. Each species has the spin that is lowest in ωB97M-V, which is the main method. ωB97M(2) is a double hybrid.", "CCSD(T)": "On restricted Hartree–Fock orbitals, in x2c-TZVPPall, plus MP2's change on going to x2c-QZVPPall with added diffuse functions. Hf to Hg instead have cc-pwCVTZ-PP and cc-pwCVQZ-PP, with core potentials. The valence is correlated, with any shells just under it, and the rest is frozen. It isn't extrapolated to a complete basis.", "thermal_terms": "An ideal gas at 1 bar, of rigid rotors with PBE0-D3(BJ)'s unscaled harmonic vibrations. The entropy of modes under about 100 cm⁻¹ is damped by Grimme's formula. Only one conformer counts, so entropies and free energies of floppy molecules are rough. All the methods share these terms, and the spin–orbit shift.", "charges_and_bond_orders": "Intrinsic charges and spin populations come from the DFT code's own form of intrinsic atomic orbitals, and bond orders are Wiberg–Mayer indices in similar orbitals.", "spin_orbit_coupling": "Its shift is that of self-consistent two-component PBE0, in a triple-zeta basis with spin–orbit core potentials on heavy atoms. A light degenerate radical has its first-order lowering instead, and a free F, Cl or Br atom has its hydride's shift plus that lowering (an atom's from the DFT code's built-in PBE atom)."}, "check_against_measurements": "This kind of step is unchecked, as the check had no such case. On 16 measured enthalpies of reductive elimination (of H2, CH4, SiH4 or a halogen, mostly from groups 13 and 14), ωB97M-V is off by a mean of 11 kJ/mol (3.7%), and passes the marks that were set beforehand.", "check_of_the_search": "Of 139 random reactions that were searched again, with 2.5 times the effort and other random starts, 0 of 263 species and 2 of 32 saddles came out over 4 kJ/mol lower. The largest fall in a barrier was 41 kJ/mol (13%). The reaction enthalpies moved by a mean of 0.1 kJ/mol (0.04%). That leaves out 1 whose repeat hadn't ended.", "products_less_reactants": {"enthalpy_at_298_K_kJ_per_mol": {"ωB97M-V": 51.2, "PBE0-D3(BJ)": 54.2, "r²SCAN-D4": 45.2, "ωB97M(2)": 52.6, "CCSD(T)": 53.3}, "agreement": "The 5 values agree on its sign. They span 9 kJ/mol, or 17% of ωB97M-V's.", "its_parts_kJ_per_mol": {"ωB97M-V electronic energy": 68.6, "spin–orbit shift": -0.1, "PBE0-D3(BJ) zero-point energy": -21.0, "heating to 298 K": 3.7}, "PBE0-D3(BJ)_entropy_at_298_K_J_per_mol_K": 162, "ωB97M-V_Gibbs_energy_at_1_bar_kJ_per_mol": {"298 K": 3, "500 K": -30, "700 K": -63}, "D3(BJ)_dispersion's_part_of_PBE0's_value_kJ_per_mol": 20.0}, "barrier": {"path": "One step, in the reactant's spin, in which a hydrogen moves from the ligand's β carbon to the centre, through a four-membered ring. No other mechanism was searched, and one may be faster.", "search": "It's the lowest found in 24 tries with the learned potential OrbMol-v2, refined in PBE0-D3(BJ). Only the potential's own saddle, which lies close by, was followed downhill to both sides.", "check_against_measurements": "This reaction counts as unchecked, as the check had too few cases like it. A check on 9 measured activation energies (of β-hydride elimination from alkyls of B, Al and Ga, and of the decay of SiH4, Si2H6 and GeH4) missed its marks, as only 5 gave a saddle in PBE0. With ωB97M-V added for such saddles, 9 of the same cases give one, and ωB97M-V is off by a mean of 10 kJ/mol (6.3%), and most on Si2H6, whose saddle lies under its products. Its changes between like molecules are 83% off, and too few are clear for a verdict.", "from_the_separate_reactants_to_the_saddle_without_tunnelling": {"enthalpy_at_298_K_kJ_per_mol": {"ωB97M-V": 238.9, "PBE0-D3(BJ)": 230.4, "r²SCAN-D4": 216.4, "ωB97M(2)": 243.1, "CCSD(T)": 242.5}, "agreement": "The 5 values agree on its sign. They span 27 kJ/mol, or 11% of ωB97M-V's.", "its_parts_kJ_per_mol": {"ωB97M-V electronic energy": 257.8, "spin–orbit shift": 0.1, "PBE0-D3(BJ) zero-point energy": -18.5, "heating to 298 K": -0.5}, "PBE0-D3(BJ)_entropy_at_298_K_J_per_mol_K": -4, "ωB97M-V_Gibbs_energy_at_1_bar_kJ_per_mol": {"298 K": 240, "500 K": 240, "700 K": 239}, "D3(BJ)_dispersion's_part_of_PBE0's_value_kJ_per_mol": -0.3}, "saddle_in_PBE0-D3(BJ)": {"imaginary_wavenumber_cm⁻¹": 954, "breaking": [{"bond": "C–H", "length_Å": 1.818, "order": 0.21}, {"bond": "Sn–N", "length_Å": 2.265, "order": 0.42}], "forming": [{"bond": "Sn–H", "length_Å": 1.987, "order": 0.42}], "moving_hydrogen's_intrinsic_charge_e": -0.29, "centre's_intrinsic_charge_e": 0.78, "atoms_Å": "Sn 0.000 0.000 0.000; H 1.651 0.358 0.331; H -1.129 1.290 -0.158; H -0.541 -0.792 1.466; C -0.259 -1.704 -3.592; C 0.278 -1.583 -2.200; C 1.774 -1.655 -2.129; N -0.413 -1.924 -1.123; C -1.791 -2.386 -1.232; C -2.813 -1.252 -1.242; C -2.064 -3.347 -0.086; H 0.334 -1.092 -4.268; H -1.304 -1.414 -3.666; H -0.167 -2.747 -3.916; H 0.328 0.217 -1.948; H 2.054 -2.669 -2.440; H 2.150 -1.507 -1.119; H 2.243 -0.939 -2.802; H -1.897 -2.944 -2.169; H -3.811 -1.648 -1.439; H -2.847 -0.748 -0.274; H -2.587 -0.503 -2.004; H -1.944 -2.837 0.871; H -3.082 -3.737 -0.146; H -1.365 -4.183 -0.112"}}, "rates": {"method": "Transition-state theory for this one path, with no tunnelling or recrossing. It's capped where the step or its reverse would outrun the collisions of hard spheres 5 Å across. It's the forward rate alone, in the high-pressure limit, so a small molecule at a reactor's pressure can be far slower, and a surface far faster. The rates aren't checked against measurements, and an error of 10 kJ/mol changes one 8-fold at 300 °C. The methods share their entropies, whose error can be tenfold too, and isn't in the spread.", "200 °C": {"log10_of_the_rate_per_s": {"ωB97M-V": -13.5, "PBE0-D3(BJ)": -12.6, "r²SCAN-D4": -11.0, "ωB97M(2)": -14.0, "CCSD(T)": -13.9}, "spread_across_methods_in_powers_of_ten": 2.9, "in_ωB97M-V": {"set_by": "the saddle", "ΔH_kJ_per_mol": 239, "log10_of_the_prefactor_of_exp(−ΔH/RT)_per_s": 12.9}}, "300 °C": {"log10_of_the_rate_per_s": {"ωB97M-V": -8.8, "PBE0-D3(BJ)": -8.0, "r²SCAN-D4": -6.7, "ωB97M(2)": -9.2, "CCSD(T)": -9.1}, "spread_across_methods_in_powers_of_ten": 2.4, "in_ωB97M-V": {"set_by": "the saddle", "ΔH_kJ_per_mol": 239, "log10_of_the_prefactor_of_exp(−ΔH/RT)_per_s": 13.0}}, "400 °C": {"log10_of_the_rate_per_s": {"ωB97M-V": -5.4, "PBE0-D3(BJ)": -4.8, "r²SCAN-D4": -3.7, "ωB97M(2)": -5.8, "CCSD(T)": -5.7}, "spread_across_methods_in_powers_of_ten": 2.1, "in_ωB97M-V": {"set_by": "the saddle", "ΔH_kJ_per_mol": 239, "log10_of_the_prefactor_of_exp(−ΔH/RT)_per_s": 13.1}}}, "species": [{"species": "SnH3(NiPr2)", "name": "(diisopropylamido)trihydridotin", "formula": "C6H17NSn", "spin": "singlet", "starts_relaxed": {"by the learned potential": 32, "by DFT, until clearly higher": 3}, "in_PBE0-D3(BJ)": {"bonds_to_the_centre": [{"ligand": "H", "count": 2, "distances_Å": {"Sn–H": 1.706}, "bond_order": 0.95, "relaxed_force_constant_N_per_m": 221, "ligand's_intrinsic_charge_e": -0.14}, {"ligand": "H", "count": 1, "distances_Å": {"Sn–H": 1.718}, "bond_order": 0.91, "relaxed_force_constant_N_per_m": 208, "ligand's_intrinsic_charge_e": -0.16}, {"ligand": "NiPr2", "count": 1, "distances_Å": {"Sn–N": 2.036}, "bond_order": 0.83, "relaxed_force_constant_N_per_m": 260, "ligand's_intrinsic_charge_e": -0.33}], "angles_degrees": {"H–Sn–H": [109, 110], "H–Sn–N": [107, 109, 112]}, "centre's_charge_e": {"intrinsic": 0.78, "Bader": 1.6}, "dipole_moment_D": 0.71, "highest_filled_level_eV": -5.84, "orbital_gap_eV": 5.53, "zero_point_energy_kJ_per_mol": 563.6, "entropy_at_298_K_J_per_mol_K": 453, "strongest_harmonic_infrared_bands_[cm⁻¹,km/mol]": [[702, 226], [1208, 81], [1893, 169], [1939, 148], [1952, 127]], "atoms_Å": "Sn 0.000 0.000 0.000; H -1.296 -0.412 -1.030; H -0.567 0.957 1.297; H 0.724 -1.425 0.632; C 3.687 0.360 -0.751; C 2.618 1.432 -0.548; C 2.510 1.795 0.922; N 1.316 1.095 -1.102; C 1.257 1.040 -2.559; C 0.059 1.821 -3.083; C 1.274 -0.370 -3.146; H 3.841 0.147 -1.809; H 3.393 -0.571 -0.257; H 4.645 0.680 -0.333; H 2.955 2.336 -1.076; H 3.466 2.170 1.291; H 2.257 0.923 1.535; H 1.750 2.561 1.083; H 2.160 1.552 -2.914; H 0.083 2.847 -2.716; H -0.876 1.364 -2.751; H 0.047 1.837 -4.176; H 0.355 -0.906 -2.893; H 2.117 -0.949 -2.768; H 1.339 -0.340 -4.236"}}, {"species": "SnH4", "name": "tin tetrahydride", "formula": "H4Sn", "spin": "singlet", "starts_relaxed": {"by the learned potential": 16, "by DFT, until clearly higher": 3}, "in_PBE0-D3(BJ)": {"bonds_to_the_centre": [{"ligand": "H", "count": 4, "distances_Å": {"Sn–H": 1.706}, "bond_order": 0.96, "relaxed_force_constant_N_per_m": 222, "ligand's_intrinsic_charge_e": -0.14}], "angles_degrees": {"H–Sn–H": [109, 110]}, "centre's_charge_e": {"intrinsic": 0.55, "Bader": 1.38}, "dipole_moment_D": 0.0, "highest_filled_level_eV": -9.16, "orbital_gap_eV": 8.84, "zero_point_energy_kJ_per_mol": 68.0, "entropy_at_298_K_J_per_mol_K": 229, "strongest_harmonic_infrared_bands_[cm⁻¹,km/mol]": [[682, 427], [1955, 525]], "atoms_Å": "Sn 0.000 0.000 0.000; H 1.240 -0.938 -0.701; H 0.524 1.616 0.150; H -0.377 -0.620 1.543; H -1.387 -0.060 -0.990"}}, {"species": "iPrN=CMe2", "name": "N-isopropyl-2-propanimine", "formula": "C6H13N", "smiles": "CC(C)=NC(C)C", "spin": "singlet"}], "run_times": ["search over shapes, conformers and spins, with the learned potential OrbMol-v2, 3 runs (5 to 25 atoms): 14 to 195 s each on 4 vCPUs (AMD EPYC).", "PBE0-D3(BJ) relaxations and vibrations, in the DFT code, 2 runs (20 to 25 atoms): 37 to 398 s each on 8 vCPUs (AMD EPYC).", "single points in four functionals, with PBE0's charges and bond orders, in the DFT code, 3 runs (20 to 25 atoms): 65 to 211 s each on 8 vCPUs (AMD EPYC).", "PBE0-D3(BJ) relaxations and vibrations, in the DFT code (5 atoms): 61 s on 4 vCPUs (AMD EPYC).", "single points in four functionals, with PBE0's charges and bond orders, in the DFT code (5 atoms): 25 s on 4 vCPUs (AMD EPYC).", "PBE0 single points without and with spin–orbit coupling, in the DFT code, 2 runs (25 atoms): 22 to 26 s each on 8 vCPUs (AMD EPYC).", "CCSD(T) in a triple-zeta basis, and MP2 in a quadruple-zeta one, in the DFT code, 2 runs (25 atoms): 557 to 595 s each on 32 vCPUs (AMD EPYC).", "PBE0 single points without and with spin–orbit coupling, in the DFT code, 2 runs (5 to 20 atoms): 7 to 14 s each on 4 vCPUs (AMD EPYC).", "CCSD(T) in a triple-zeta basis, and MP2 in a quadruple-zeta one, in the DFT code (5 atoms): 11 s on 4 vCPUs (AMD EPYC).", "CCSD(T) in a triple-zeta basis, and MP2 in a quadruple-zeta one, in the DFT code (20 atoms): 142 s on 16 vCPUs (AMD EPYC).", "search for the saddle point, with the learned potential OrbMol-v2 (25 atoms): 1,039 s on 4 vCPUs (AMD EPYC).", "PBE0-D3(BJ) saddle search and vibrations, in the DFT code (25 atoms): 217 s on 8 vCPUs (AMD EPYC)."]}